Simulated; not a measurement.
{"material": "A free film of polar orthorhombic (Pca2₁) Hf0.5Zr0.5O2 with (111) faces, 4 layers of cations thick, at its crystal's own lattice, with 1 × (F⁻ added on the polarisation's positive face and O replaced by F on its negative one) in the cell", "series": ["A free film of polar orthorhombic (Pca2₁) Hf0.5Zr0.5O2 with (111) faces, at its crystal's own lattice, with 1 × (F⁻ added on the polarisation's positive face and O replaced by F on its negative one) in the cell. What changes is the thickness.", "A free film of polar orthorhombic (Pca2₁) Hf0.5Zr0.5O2 with (111) faces, 4 layers of cations thick, at its crystal's own lattice. What changes is what cancels the polarisation's bound charge.", "A free film of a compound in the phase polar orthorhombic (Pca2₁) with (111) faces, 4 layers of cations thick, at its crystal's own lattice, with 1 × (F⁻ added on the polarisation's positive face and O replaced by F on its negative one) in the cell. What changes is the compound."], "method": "Plane-wave PAW DFT in VASP 6.6.1, with static nuclei and a 600 eV cutoff, on a neutral periodic film of Zr8Hf8O31F2 with 14 Å of vacuum and a dipole correction. It was cut from the crystal's r²SCAN+rVV10 structure (indexed on a cell of 5.248, 5.039 and 5.061 Å at 90.0°, 90.2° and 90.0°), with a face of 7.142 × 7.275 Å at 60.9°. Hf and Zr fill alternate planes, which cross the film. Energies are on a 1×2 k-mesh that is shifted off Γ. Levels are on a 2×2 one with Γ, which can miss a band's edge, and so are HSE06's energies, as differences from r²SCAN+rVV10's. One-shot HSE06 is HSE06's energy and levels on r²SCAN+rVV10's orbitals, without self-consistency. There is no vibrational energy, substrate or electrode. The learned potential PET-MAD, with an electrostatic term of ours, relaxed 768 arrangements of a face on 1 cut of the crystal, with the inside held, and then 39 whole films. It also relaxed 1 start made from the forms that like films take at another thickness or strain, in a smaller cell or in a like compound, or from its own with Hf and Zr exchanged. With steps from PET-MAD, r²SCAN+rVV10 relaxed 3 structures, and this is the lowest that keeps the phase. The others ended +0.26 and +0.27 eV from it. No larger cell was searched, and no other phase unless this film or a like one fell into it. Every atom was free, with no symmetry. The other functionals' values are single points on that structure and on its crystal's. By our own marks, a film keeps its phase if at most a twentieth of its middle layers' bonds break, as few are new, and as vectors they lie within 0.35 Å of the crystal's on average. A bond that moves by over 1.2 Å counts as broken.", "known_errors": ["We have no measured energy for this sort of ending.", "The crystals' ionisation energies in HSE06, one-shot or self-consistent, against 9 from photoemission on oxides and GaN: 7% off on average (our mark is 10%), and 3 are too large in size; the changes between them are 71% off (mark 50%), and 24 of 27 go the right way. This missed our marks.", "A search with twice the effort, from another seed, found a lower form, by over 0.02 J/m², in 3 of 34 films with an ending or moved ions that keep their phase. The largest gain was 0.09 J/m², or 8% of their mean surface energy.", "The records give the forms so found, but a film with no such start may have missed as much.", "In PBEsol, Quantum ESPRESSO's energies for each area differ from VASP's by 1.1% on average, in 82 of our bare films.", "On average over the 306 of our bare Hf0.5Zr0.5O2 films that had both, one-shot HSE06 differs from self-consistent HSE06 by 0.2% in the energy for each area, +0.05 eV (+0.6%) in the ionisation energy and +0.13 eV (+2.4%) in the gap."], "thickness_at_the_crystal's_density_nm": 1.18, "r²SCAN+rVV10_phase": "Of the 81 bonds that its middle has as cut, it has broken 0, and it has made 0 new. As vectors they lie 0.07 Å from the crystal's. The coordination there is 6.8. So it keeps its phase.", "energies": {"about": "The film's energy over that of its crystal and the gases, for the area of its two faces, so it's their mean. The cell takes up 2 HF and gives off 1 H2O, as free molecules at 0 K.", "surface_energy_J_per_m2": {"r²SCAN+rVV10": 1.054, "r²SCAN": 0.828, "PBEsol": 0.81, "LDA": 0.997, "one-shot HSE06": 0.761, "HSE06": 0.759, "spread_as_percent_of_the_main_value": 28}, "the_compound's_usual_phase": "monoclinic (P2₁/c)", "the_film's_energy_over_that_phase's_crystal_and_the_gases_meV_per_cation": {"r²SCAN+rVV10": 412.0, "r²SCAN": 348.0, "PBEsol": 341.9, "LDA": 396.2, "one-shot HSE06": 335.8, "HSE06": 335.2}, "its_own_crystal's_part_of_that_meV_per_cation": {"r²SCAN+rVV10": 38.7, "r²SCAN": 54.6, "PBEsol": 55.2, "LDA": 43.3, "one-shot HSE06": 66.1, "HSE06": 66.5}, "energy_of_the_change_from_the_bare_film_eV": {"for": "each pair of charges", "r²SCAN+rVV10": -3.262, "r²SCAN": -3.148, "PBEsol": -2.9, "LDA": -3.208, "one-shot HSE06": -2.875, "HSE06": -2.871, "methods_agree_on_the_sign": "yes"}}, "r²SCAN+rVV10_stress": {"about": "The film's stress beyond its crystal's, as the mean of its two faces. It's positive where a face would shrink, and x is along the cell's first axis.", "surface_stress_N_per_m": {"xx": 4.59, "yy": 3.15, "xy": 0.18}}, "r²SCAN+rVV10_polarisation": {"the_crystal's_bound_charge_by_formal_charges": "0.87 e on each face of the cell (31 μC/cm²), positive on the bottom", "opposite_charge_of_the_moved_ions_e": 1, "cations'_mean_shift_against_the_anions_along_x_y_and_the_normal_A": {"in_the_crystal": [0.204, -0.127, -0.16], "in_the_film's_middle": [0.202, -0.128, -0.177]}, "about_that_shift": "The film's is the crystal's, plus the mean change in each middle cation's offset from the centre of the 8 anions that are its nearest in the unstrained crystal.", "that_shift_in_the_middle_along_the_crystal's_as_percent_of_it": 103}, "levels_eV": {"the_top's_vacuum_over_the_bottom's": {"r²SCAN+rVV10": -0.38, "r²SCAN": -0.38, "PBEsol": -0.34, "LDA": -0.33, "HSE06": -0.45}, "about_the_edges": "Against the vacuum beside each face. The film's own edges are its last filled and first empty levels, wherever in the film they lie. The crystal's edges are those of the bulk, placed by the mean potential at the middle layers' cations, so they leave out surface states and confinement.", "the_film's_own_edges": {"r²SCAN+rVV10": {"top": {"ionisation_energy": 7.01, "electron_affinity": 2.66}, "bottom": {"ionisation_energy": 7.4, "electron_affinity": 3.04}, "gap": 4.36}, "one-shot HSE06": {"top": {"ionisation_energy": 7.77, "electron_affinity": 2.19}, "bottom": {"ionisation_energy": 8.15, "electron_affinity": 2.57}, "gap": 5.58}, "HSE06": {"top": {"ionisation_energy": 7.68, "electron_affinity": 2.21}, "bottom": {"ionisation_energy": 8.12, "electron_affinity": 2.66}, "gap": 5.47}}, "the_crystal's_edges": {"r²SCAN+rVV10": {"top": {"ionisation_energy": 7.25, "electron_affinity": 2.7}, "bottom": {"ionisation_energy": 7.63, "electron_affinity": 3.09}, "gap": 4.55}, "one-shot HSE06": {"top": {"ionisation_energy": 8.0, "electron_affinity": 2.22}, "bottom": {"ionisation_energy": 8.38, "electron_affinity": 2.6}, "gap": 5.78}, "HSE06": {"top": {"ionisation_energy": 7.94, "electron_affinity": 2.25}, "bottom": {"ionisation_energy": 8.39, "electron_affinity": 2.7}, "gap": 5.69}}, "change_in_the_crystal's_ionisation_energy_from_the_bare_film_as_the_faces'_mean": {"r²SCAN+rVV10": 0.14, "one-shot HSE06": 0.14, "HSE06": 0.15, "methods_agree_on_the_sign": "yes"}}, "r²SCAN+rVV10_structure": {"about": "Coordinations are Hoppe's effective ones, with their weighted bond lengths. An anion's charge is Bader's, with its hydrogens'. A face's anions are those down to 1.2 Å under its outer layer of cations.", "space_group_within_0.05_A": "P1", "its_cut_leaves_two_like_faces": false, "the_crystal": {"coordination": 6.8, "bond_A": 2.139, "bader_charge_e": 2.67, "anions": ["4 O on 3 cations at 2.11 Å, -1.33 e", "4 O on 4 cations at 2.18 Å, -1.35 e"]}, "layers_of_cations_from_the_top": {"coordination": [5.9, 6.8, 6.7, 5.8], "bond_A": [2.115, 2.139, 2.138, 2.123], "bader_charge_e": [2.66, 2.68, 2.67, 2.66]}, "spacings_between_them_A": [2.936, 2.948, 2.953], "their_changes_from_the_crystal's_percent": [-0.4, 0.0, 0.2], "each_face's_anions_and_any_foreign_ones_inside": {"top": ["1 F on 2 cations at 2.17 Å, -0.78 e", "1 O on 2 cations at 1.99 Å, -1.26 e", "4 O on 3 cations at 2.15 Å, -1.33 e", "2 O on 4 cations at 2.18 Å, -1.33 e"], "bottom": ["1 F on 1 cation at 1.97 Å, -0.74 e", "1 O on 2 cations at 1.99 Å, -1.24 e", "4 O on 3 cations at 2.17 Å, -1.33 e", "2 O on 4 cations at 2.18 Å, -1.35 e"]}, "cell_A": [[7.142, 0.0, 0.0], [3.541, 6.355, 0.0], [0.0, 0.0, 25.5]], "fractional_positions": {"F": "0.9132 0.9538 0.7257; 0.4858 0.7222 0.2743", "O": "0.4020 0.6502 0.7132; 0.9713 0.5489 0.7060; 0.4642 0.0154 0.7034; 0.8043 0.3249 0.6857; 0.3350 0.3665 0.6559; 0.7950 0.8656 0.6418; 0.1702 0.9561 0.6407; 0.5936 0.6379 0.6099; 0.0614 0.3363 0.5983; 0.6500 0.2267 0.5939; 0.1405 0.6741 0.5891; 0.4621 0.0232 0.5685; 0.9950 0.0442 0.5404; 0.4582 0.5424 0.5281; 0.8370 0.6349 0.5234; 0.2468 0.3197 0.4934; 0.7122 0.0299 0.4840; 0.3145 0.9083 0.4796; 0.7995 0.3594 0.4723; 0.1198 0.7061 0.4560; 0.6569 0.7257 0.4228; 0.1149 0.2224 0.4112; 0.4935 0.3219 0.4071; 0.8934 0.0034 0.3814; 0.3538 0.7277 0.3720; 0.9808 0.5862 0.3626; 0.4536 0.0448 0.3576; 0.7708 0.3997 0.3310; 0.3176 0.4005 0.3030; 0.7790 0.9022 0.2971; 0.0987 0.0377 0.2956", "Hf": "0.6463 0.6811 0.6843; 0.6500 0.1540 0.6747; 0.3280 0.3569 0.5671; 0.3130 0.8458 0.5653; 0.9893 0.0355 0.4529; 0.9760 0.5271 0.4469; 0.6484 0.7284 0.3362; 0.6331 0.2054 0.3327", "Zr": "0.1395 0.6985 0.6755; 0.1353 0.2287 0.6746; 0.8084 0.8936 0.5604; 0.7949 0.3874 0.5556; 0.4621 0.5830 0.4447; 0.4565 0.0687 0.4415; 0.1289 0.2646 0.3313; 0.1145 0.7719 0.3226"}}, "run_times": ["a crystal's r²SCAN+rVV10 relaxation in VASP, with steps from PET-MAD, 2 runs (12 atoms): 255 to 281 s each on 16 vCPUs (AMD EPYC, Intel Xeon).", "a search of the faces with the learned potential PET-MAD, 5 runs (48 to 49 atoms): 169 to 984 s each on 16 vCPUs (AMD EPYC, Intel Xeon).", "a film's r²SCAN+rVV10 relaxation in VASP, with steps from PET-MAD, 6 runs (48 to 49 atoms): 458 to 1,658 s each on 16 vCPUs (AMD EPYC, Intel Xeon).", "relaxations with the learned potential PET-MAD, 3 runs (48 to 49 atoms): 27 to 43 s each on 8 vCPUs (AMD EPYC, Intel Xeon).", "a film's single points in VASP, in r²SCAN+rVV10, r²SCAN, PBEsol and the LDA, with Bader's charges by critic2, 2 runs (48 to 49 atoms): 991 to 1,009 s each on 16 vCPUs (AMD EPYC).", "a film's one-shot HSE06 single point in VASP, after one in r²SCAN+rVV10, 2 runs (48 to 49 atoms): 721 to 1,896 s each on 16 vCPUs (AMD EPYC, Intel Xeon).", "a film's HSE06 single point in VASP, after one in r²SCAN+rVV10, 2 runs (48 to 49 atoms): 5,458 to 5,555 s each on 32 vCPUs (AMD EPYC).", "a crystal's single points in VASP, in r²SCAN+rVV10, r²SCAN, PBEsol and the LDA, with Bader's charges by critic2 (12 atoms): 248 s on 8 vCPUs (AMD EPYC).", "a crystal's one-shot HSE06 single point in VASP, after one in r²SCAN+rVV10, 3 runs (12 atoms): 174 to 248 s each on 8 vCPUs (AMD EPYC).", "a crystal's HSE06 single point in VASP, after one in r²SCAN+rVV10, 3 runs (12 atoms): 929 to 1,592 s each on 32 vCPUs (AMD EPYC).", "a crystal's single points in VASP, in r²SCAN+rVV10, r²SCAN, PBEsol and the LDA, with Bader's charges by critic2, 2 runs (12 atoms): 169 to 322 s each on 16 vCPUs (AMD EPYC).", "a molecule's r²SCAN+rVV10 relaxation in VASP, and its single points in the other functionals, 2 runs (2 to 3 atoms): 457 to 496 s each on 16 vCPUs (AMD EPYC)."]}